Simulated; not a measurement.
{"formula": "HfRuSb", "space_group": "F-43m", "property": "electron–phonon coupling and superconductivity", "method": {"name": "Harmonic phonons and their coupling to the electrons by linear response in r²SCAN, without spin–orbit coupling, and then the isotropic Eliashberg equations, with an assumed μ* of 0.13, the conventional value (arXiv:cond-mat/9604124), which we take at the phonons' root mean square energy", "program": "dft", "known_error": "In our tests on 39 superconductors it gave 0.3 to 5.5 times the measured transition temperature, and typically 1.3 times, on 20 its λ was typically 1.5 times the value inferred from experiment, and a few metals that hardly superconduct, or don't, got transitions of up to 12 K."}, "notes": ["The mesh of phonons stands for a supercell 13 Å wide. The electrons' smearing of 0.4 eV, with which the phonons were calculated, can hide a weak charge-density wave. For the sums over the Fermi surface, the phonons and their coupling were interpolated onto a much denser mesh.", "Spin fluctuations are left out, and if they are strong here they would lower the transition, or remove it.", "Our own script gets the gap at 0 K, which is Δ and not 2Δ, from the isotropic transition by Mitrović's fit, the coherence length from that gap, and the penetration depth from λ and the plasma energy, as means over directions for a crystal without defects."], "values": {"electron_phonon_coupling_lambda": 0.71, "lambda_by_the_element_that_moves": {"Hf": 0.28, "Ru": 0.22, "Sb": 0.21}, "three_lowest_branches_share_of_lambda_percent": 45, "most_strongly_coupled_share_of_the_zone_that_gives_half_of_lambda_percent": 40, "superconducting_temperature_K": 4.0, "superconducting_temperature_at_other_mu_star_K": {"0.10": 5.4, "0.16": 2.8}, "superconducting_temperature_anisotropic_K": 4.0, "superconducting_temperature_by_mcmillans_formula_K": 4.3, "superconducting_temperature_by_allen_and_dynes_formula_K": 4.5, "superconducting_gap_meV": 0.62, "gap_spread_percent": 17, "london_penetration_depth_nm": 62, "coherence_length_nm": 71, "sommerfeld_coefficient_with_phonon_enhancement_mJ_per_K2_per_mol_of_formula_units": 13, "states_of_both_spins_at_fermi_level_per_eV_per_atom": 1.06, "plasma_energy_eV": 4.2, "root_mean_square_fermi_speed_1e6_m_per_s": 0.36, "coupling_weighted_logarithmic_mean_phonon_energy_meV": 13, "coupling_weighted_root_mean_square_phonon_energy_meV": 16, "lambda_times_mean_square_phonon_energy_meV2": 180, "phonon_energy_below_which_half_of_lambda_lies_meV": 16, "highest_phonon_energy_meV": 25}, "structure": {"cell": {"a": 6.283}, "sites": [["Hf", "4a", 0, 0, 0], ["Ru", "4c", 0.25, 0.25, 0.25], ["Sb", "4b", 0.5, 0.5, 0.5]], "relaxed_in": "r²SCAN", "starting_structure": "a calculated one from the Materials Project"}, "ground_state": {"method": "r²SCAN", "program": "dft", "energy_above_hull_meV_per_atom": 58, "magnetic_order": "none"}, "notes_on_the_results": {"notes": ["The anisotropic transition temperature is from equations that let the gap vary over the Fermi surface, and follow the density of states away from the Fermi level. At a quarter of that temperature, the middle 90% of the states at the Fermi level have gaps of 0.57 to 0.67 meV, a spread of 17% of their mean.", "With an eighth of the points on the mesh for the Fermi surface, λ comes out within 1%, and the transition within 0.1 K. The full mesh's density of states is within 3% of the converged one. The phonons' own mesh wasn't refined. The phonons were calculated directly at none of the wavevectors that would double the primitive cell, so an instability there could be missed."]}, "run_times": {"this_property": ["r²SCAN single point (3 atoms, 5×5×5 k-mesh): 5 s on 4 vCPUs (AMD EPYC).", "r²SCAN relaxation, 2 runs (3 atoms): 9 s (9×9×9 k-mesh, 2 steps) and 18 s (15×15×15 k-mesh, 3 steps) on 4 vCPUs (AMD EPYC).", "r²SCAN DFPT electron–phonon coupling with its ground state, Boltzmann resistivity and Eliashberg equations (3 atoms, 9×9×9 k-mesh, 3×3×3 q-mesh, 22×22×22 fine k- and q-mesh): 4.7 min on 16 vCPUs (AMD EPYC).", "Together these used 78 vCPU-minutes."]}}